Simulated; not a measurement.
{"material": "amorphous SiO₂/largely crystalline HfO₂ with an oxide layer of 75% Gd and 25% Mg", "family": "dipole layers between amorphous silica and largely crystalline hafnia", "design": {"dopant": "Gd", "codopant": "Mg", "share": 25}, "added_cations_1e14_per_cm2": {"Gd": 5.44, "Mg": 1.81}, "method": "Learned potentials made this structure. NEP89 quenched the two films, and PET-MAD relaxed them, and then, with every mass set to 25 u, melted the middle of the stack at 5000 K, held it at 3200 K for 4.5 ps, cooled it to 1400 K in 9 ps and then to 100 K, and relaxed it. r²SCAN in VASP at 420 eV (PAW, Γ point, dipole correction) then relaxed it for up to 12 steps, towards 0.12 eV/Å. Atoms tagged 0 stayed where the potentials put them, and those tagged 2 moved as one body. A threshold shift is the vacuum step of a blank, which is the same stack with a layer of HfO₂, less this stack's. The learned potential is poor for open 4f shells, so it melted Y in place of Gd, and only the DFT relaxation tells the two apart. There Gd is trivalent, with its 4f electrons held in the core, so their levels are left out of the gap. Our DFT code has no PAW file of Eu, Gd or Yb with 4f in the core, so VASP calculated these cells. The undoped ones are our DFT code's.", "check_against_measurements": "This method missed its check: for six elements, differences between mean shifts were 0.32 V off, where 0.25 was allowed and predicting no change gives 0.44. That supports a large change's direction, and not its size. The other quantities are unchecked. Measured with Gd alone, in other stacks: about −0.35 V from a cap of unknown dose, though +0.11 V without the gate's silicon overlayer (Caraveo-Frescas et al., Applied Physics Letters, 2012).", "limits": "There is no silicon channel, gate metal or fixed charge, and the layer was put at the interface by hand. The potentials have no explicit long-range electrostatics. PET-MAD's energies favour large dipoles more than r²SCAN's do, so it probably exaggerates differences between layers. The slab's free faces can set its gap. The melt's height is fixed by an assumed volume for each oxide, which the added thickness mostly repeats.", "note": "This is one small glass. Its step scatters from glass to glass by 0.6 to 1.2 V, depending on the layer, so only the mean of many is a prediction. A state's shares are of its weight inside VASP's PAW spheres, and another division would give other shares.", "zero_of_the_shifts": "The blank only adds HfO₂ to HfO₂, which should shift nothing, yet its vacuum step lies 0.26 ± 0.05 V from that of the stack with no layer, for an unknown cause. So the zero of these shifts is unsure by about that much, and those from the blank were mostly more negative than the measured ones.", "threshold_shift_of_all_cells_V": {"mean": -0.456, "standard_error": 0.075, "cells": 126, "mean_from_the_stack_with_no_layer": -0.186}, "r2SCAN": {"vacuum_step_hafnia_less_silica_eV": -0.633, "slab_gap_eV": 4.32, "highest_filled_state_shares": {"Si": 0.0, "O": 0.91, "Hf": 0.08, "Gd": 0.01, "Mg": 0.0}, "lowest_empty_state_shares": {"Si": 0.08, "O": 0.25, "Hf": 0.25, "Gd": 0.42, "Mg": 0.01}, "threshold_shift_V": -1.28, "largest_force_left_eV_per_angstrom": 0.105, "dopants": {"Gd": {"effective_coordination_number": 4.46, "oxygen_bond_angstrom": 2.253, "share_of_its_oxygens_on_Si": 0.57, "share_of_its_oxygens_on_Hf": 0.48}, "Mg": {"effective_coordination_number": 3.96, "oxygen_bond_angstrom": 1.989, "share_of_its_oxygens_on_Si": 0.5, "share_of_its_oxygens_on_Hf": 0.5}}, "Si_O_Si_bridges": 41, "oxygens_on_one_Si": 14, "O_O_bonds": 0}, "structure_from_the_learned_potentials": {"cell_angstrom": [10.5, 10.5, 29.0], "elements": "Si Si O O O O Si Si O Si Si Si O O Si O O O O O Si Si Si O Si Si O O Si Si O Si O O O O O Si Si O O O O O O O O O O O Si O Si O O O Si O O O Si O O O O O O O O Si Si O O O O O O O O Hf Hf O Hf Hf O O Hf O O Hf Hf O O O Hf O O O O O O O Hf O O Hf Hf Hf Hf O O Hf Hf O O O Hf Hf O O O O O O Hf O O Hf Hf O O O O Hf O O Hf O O O Hf O Hf O O O Gd Gd Mg Gd O O O O Gd O Gd O O O Mg Gd O", "tags": "0101000101110111110101010110000011101111000110111011010110100001100110101222221122222221122112121212111111122221122122211121221212122111112211111111111111111111111", "positions_angstrom": [[0.085, 1.847, 6.257], [1.265, 8.414, 9.344], [5.733, 1.923, 8.919], [9.39, 3.421, 16.07], [9.48, 2.924, 5.625], [9.494, 8.159, 6.196], [8.336, 3.964, 6.252], [1.892, 10.376, 11.844], [6.788, 7.422, 5.967], [9.74, 6.449, 13.403], [6.852, 1.476, 10.029], [0.298, 7.554, 15.853], [6.843, 3.628, 5.678], [4.083, 5.975, 10.904], [5.323, 6.96, 10.638], [3.586, 3.838, 12.321], [5.819, 8.013, 11.785], [10.034, 2.574, 12.568], [8.656, 5.58, 6.148], [2.242, 1.356, 11.327], [0.212, 9.227, 6.548], [0.279, 5.981, 10.744], [4.4, 2.756, 8.524], [0.362, 6.539, 12.26], [8.275, 7.118, 6.628], [8.093, 6.837, 9.813], [1.768, 9.339, 10.533], [4.267, 8.167, 5.185], [3.259, 9.254, 5.936], [3.869, 7.798, 8.304], [1.657, 8.867, 5.824], [5.261, 3.991, 5.939], [6.696, 3.692, 13.815], [8.138, 8.266, 10.601], [0.335, 10.49, 12.457], [4.216, 2.88, 5.314], [4.879, 2.348, 16.313], [7.556, 10.479, 14.15], [7.012, 9.092, 11.415], [3.63, 3.547, 9.724], [1.594, 2.156, 5.708], [10.28, 0.24, 6.061], [2.362, 7.375, 8.732], [4.874, 8.025, 9.517], [2.918, 9.745, 12.919], [8.092, 7.309, 8.249], [8.288, 1.543, 9.3], [0.939, 1.456, 14.568], [6.727, 2.481, 11.333], [3.715, 9.208, 7.506], [9.426, 4.982, 15.692], [8.225, 6.262, 12.897], [5.203, 6.975, 5.864], [6.646, 6.122, 10.165], [8.313, 3.641, 7.833], [7.545, 9.403, 12.92], [10.348, 1.212, 13.426], [0.012, 2.103, 7.858], [9.142, 5.675, 10.428], [4.516, 6.73, 7.304], [3.172, 1.799, 5.984], [5.078, 5.465, 5.239], [3.427, 1.845, 7.596], [1.575, 4.896, 10.719], [9.937, 3.375, 10.036], [3.462, 0.288, 5.428], [4.916, 3.97, 7.551], [10.294, 6.096, 16.567], [6.595, 10.459, 10.649], [9.313, 2.744, 8.726], [3.254, 4.566, 10.951], [0.502, 9.185, 8.166], [5.418, 4.471, 17.956], [4.306, 4.284, 22.002], [1.829, 2.529, 23.76], [4.638, 6.034, 23.814], [9.888, 2.526, 23.814], [1.829, 6.031, 23.76], [5.596, 6.019, 20.025], [9.147, 2.708, 18.351], [3.195, 9.531, 22.287], [7.078, 9.532, 23.758], [5.783, 7.78, 23.388], [0.532, 4.276, 23.389], [4.306, 0.782, 22.003], [1.778, 7.781, 21.801], [0.531, 7.777, 23.388], [0.262, 2.475, 19.996], [7.318, 10.297, 18.002], [0.534, 0.777, 23.39], [8.446, 9.53, 22.286], [7.404, 2.065, 17.194], [8.349, 7.718, 18.261], [9.558, 0.778, 22.002], [4.147, 2.654, 18.324], [7.028, 7.777, 21.801], [2.858, 7.689, 18.203], [1.829, 9.529, 23.76], [0.324, 3.84, 18.013], [7.08, 6.032, 23.761], [5.609, 9.4, 20.004], [2.885, 9.618, 20.038], [6.744, 4.355, 19.728], [10.43, 8.74, 16.842], [5.59, 2.63, 19.795], [1.546, 7.801, 19.74], [1.467, 4.24, 19.643], [3.194, 6.033, 22.287], [5.781, 0.78, 23.389], [4.637, 9.53, 23.814], [7.076, 2.529, 23.758], [4.243, 9.266, 18.444], [9.217, 9.537, 18.243], [9.889, 6.028, 23.812], [1.778, 4.28, 21.804], [5.437, 7.643, 18.138], [8.445, 2.527, 22.288], [8.445, 6.028, 22.286], [4.635, 2.533, 23.815], [8.201, 9.586, 20.179], [2.918, 6.023, 20.192], [0.374, 9.48, 19.521], [9.556, 4.276, 22.003], [2.91, 4.354, 18.164], [3.195, 2.532, 22.286], [7.028, 0.779, 21.802], [8.079, 2.426, 20.059], [5.78, 4.281, 23.39], [6.034, 0.577, 16.503], [7.025, 4.282, 21.804], [8.127, 6.024, 20.225], [1.778, 0.782, 21.802], [9.556, 7.779, 22.0], [6.903, 7.744, 19.689], [4.447, 9.73, 16.418], [8.073, 4.463, 18.2], [6.616, 0.693, 19.741], [7.925, 5.623, 15.667], [4.307, 7.782, 22.0], [9.888, 9.528, 23.813], [1.414, 0.893, 19.655], [0.469, 6.136, 19.52], [4.173, 6.032, 18.593], [4.997, 0.719, 18.384], [10.156, 0.985, 17.818], [10.058, 5.024, 14.168], [7.093, 7.418, 14.605], [8.262, 3.906, 12.292], [0.89, 2.69, 11.09], [3.49, 8.611, 14.692], [5.088, 7.265, 14.62], [7.375, 9.57, 15.477], [8.885, 0.85, 14.078], [1.787, 7.501, 15.338], [6.699, 3.809, 16.183], [6.198, 0.882, 14.28], [0.996, 2.244, 16.476], [2.405, 1.386, 17.927], [2.875, 2.538, 20.126], [9.77, 7.637, 14.512], [9.303, 6.018, 18.517], [5.176, 2.5, 13.01], [0.242, 7.263, 9.803]]}, "structure_after_r2SCAN": {"cell_angstrom": [10.5, 10.5, 29.0], "elements": "Si Si O O O O Si Si O Si Si Si O O Si O O O O O Si Si Si O Si Si O O Si Si O Si O O O O O Si Si O O O O O O O O O O O Si O Si O O O Si O O O Si O O O O O O O O Si Si O O O O O O O O Hf Hf O Hf Hf O O Hf O O Hf Hf O O O Hf O O O O O O O Hf O O Hf Hf Hf Hf O O Hf Hf O O O Hf Hf O O O O O O Hf O O Hf Hf O O O O Hf O O Hf O O O Hf O Hf O O O Gd Gd Mg Gd O O O O Gd O Gd O O O Mg Gd O", "tags": "0101000101110111110101010110000011101111000110111011010110100001100110101222221122222221122112121212111111122221122122211121221212122111112211111111111111111111111", "positions_angstrom": [[0.085, 1.847, 6.257], [1.253, 8.403, 9.351], [5.733, 1.923, 8.919], [9.144, 3.345, 16.049], [9.48, 2.924, 5.625], [9.494, 8.159, 6.196], [8.336, 3.964, 6.252], [1.842, 10.361, 11.851], [6.788, 7.422, 5.967], [9.546, 6.382, 13.365], [6.839, 1.442, 10.018], [0.043, 7.476, 15.851], [6.843, 3.628, 5.678], [4.048, 5.94, 10.907], [5.276, 6.933, 10.643], [3.413, 3.811, 12.315], [5.764, 7.978, 11.803], [9.936, 2.48, 12.581], [8.656, 5.58, 6.148], [2.182, 1.349, 11.349], [0.212, 9.227, 6.548], [0.207, 5.931, 10.709], [4.4, 2.756, 8.524], [0.209, 6.392, 12.264], [8.275, 7.118, 6.628], [8.04, 6.821, 9.802], [1.747, 9.335, 10.538], [4.267, 8.167, 5.185], [3.259, 9.254, 5.936], [3.869, 7.798, 8.304], [1.657, 8.867, 5.824], [5.261, 3.991, 5.939], [6.462, 3.621, 13.78], [8.086, 8.232, 10.625], [0.289, 10.437, 12.484], [4.216, 2.88, 5.314], [4.592, 2.219, 16.37], [7.425, 10.443, 14.203], [6.953, 9.069, 11.418], [3.628, 3.531, 9.728], [1.594, 2.156, 5.708], [10.28, 0.24, 6.061], [2.362, 7.375, 8.732], [4.846, 8.023, 9.536], [2.89, 9.761, 12.918], [8.092, 7.309, 8.249], [8.285, 1.544, 9.308], [0.805, 1.393, 14.632], [6.656, 2.413, 11.334], [3.715, 9.208, 7.506], [9.162, 4.902, 15.672], [8.042, 6.213, 12.816], [5.203, 6.975, 5.864], [6.588, 6.111, 10.128], [8.313, 3.641, 7.833], [7.421, 9.412, 12.93], [10.248, 1.134, 13.461], [0.012, 2.103, 7.858], [9.086, 5.656, 10.346], [4.516, 6.73, 7.304], [3.172, 1.799, 5.984], [5.078, 5.465, 5.239], [3.427, 1.845, 7.596], [1.533, 4.898, 10.666], [9.945, 3.376, 10.034], [3.462, 0.288, 5.428], [4.916, 3.97, 7.551], [10.036, 6.012, 16.539], [6.564, 10.419, 10.607], [9.313, 2.744, 8.726], [3.182, 4.555, 10.934], [0.502, 9.185, 8.166], [5.08, 4.344, 18.001], [3.973, 4.16, 21.995], [1.497, 2.404, 23.753], [4.306, 5.909, 23.807], [9.556, 2.402, 23.807], [1.497, 5.907, 23.753], [5.273, 5.896, 20.038], [8.828, 2.588, 18.345], [2.863, 9.406, 22.28], [6.746, 9.408, 23.751], [5.451, 7.655, 23.381], [0.199, 4.152, 23.382], [3.973, 0.657, 21.996], [1.445, 7.657, 21.794], [0.198, 7.653, 23.381], [-0.014, 2.364, 20.001], [7.059, 10.24, 18.022], [0.202, 0.653, 23.382], [8.114, 9.405, 22.28], [7.156, 1.974, 17.124], [8.069, 7.618, 18.29], [9.226, 0.654, 21.995], [3.857, 2.516, 18.373], [6.696, 7.653, 21.794], [2.569, 7.576, 18.221], [1.497, 9.405, 23.753], [-0.068, 3.812, 18.083], [6.747, 5.908, 23.754], [5.312, 9.269, 19.996], [2.581, 9.496, 20.044], [6.423, 4.246, 19.732], [10.124, 8.65, 16.838], [5.299, 2.509, 19.814], [1.245, 7.689, 19.743], [1.148, 4.134, 19.664], [2.862, 5.909, 22.28], [5.448, 0.656, 23.382], [4.305, 9.406, 23.806], [6.743, 2.405, 23.752], [3.956, 9.151, 18.462], [8.927, 9.433, 18.253], [9.556, 5.903, 23.804], [1.446, 4.156, 21.797], [5.13, 7.508, 18.164], [8.112, 2.403, 22.281], [8.113, 5.904, 22.279], [4.303, 2.409, 23.808], [7.887, 9.464, 20.18], [2.599, 5.891, 20.191], [0.071, 9.353, 19.517], [9.223, 4.152, 21.996], [2.57, 4.196, 18.168], [2.863, 2.408, 22.28], [6.695, 0.655, 21.795], [7.779, 2.295, 20.045], [5.448, 4.157, 23.383], [5.788, 0.493, 16.522], [6.693, 4.157, 21.797], [7.802, 5.892, 20.217], [1.446, 0.658, 21.795], [9.224, 7.655, 21.992], [6.595, 7.619, 19.691], [4.244, 9.607, 16.446], [7.733, 4.345, 18.186], [6.313, 0.567, 19.763], [7.666, 5.554, 15.628], [3.974, 7.658, 21.993], [9.556, 9.403, 23.806], [1.099, 0.769, 19.665], [0.163, 6.045, 19.539], [3.856, 5.909, 18.617], [4.728, 0.602, 18.404], [9.89, 0.896, 17.844], [9.785, 4.939, 14.138], [6.861, 7.362, 14.528], [8.137, 3.837, 12.377], [0.831, 2.681, 11.164], [3.27, 8.53, 14.711], [4.84, 7.131, 14.59], [7.192, 9.498, 15.496], [8.785, 0.766, 14.115], [1.54, 7.424, 15.358], [6.385, 3.748, 16.192], [6.07, 0.857, 14.325], [0.81, 2.269, 16.539], [2.134, 1.231, 17.968], [2.575, 2.416, 20.138], [9.567, 7.564, 14.474], [8.999, 5.887, 18.534], [4.984, 2.376, 12.92], [0.237, 7.266, 9.843]]}, "run_times": ["melt and quench of 2 cells with the learned potential PET-MAD, 64 runs (163 atoms): 2,871 to 4,697 s each on 4 vCPUs (AMD EPYC).", "r²SCAN relaxation in VASP, 126 runs (163 atoms): 988 to 4,144 s each on 16 vCPUs (AMD EPYC, Intel Xeon).", "HSE06 single point in VASP, 4 runs (163 atoms): 1,244 to 1,640 s each on 16 vCPUs (AMD EPYC, Intel Xeon)."]}